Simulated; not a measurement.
{"formula": "SrBi2O4", "space_group": "R-3m", "property": "orbital make-up of the electronic states", "method": {"name": "r²SCAN+rVV10, with Löwdin's projections of the states", "program": "our DFT code", "known_error": "In our tests on 61 crystals, our DFT code and VASP agreed within 0.05 eV on a centre and 1 point on a share nine times in ten, but another choice of orbitals often changes a share by 10 to 60% of itself, and typically moves a centre by 0.1 eV, or by 0.3 for an early metal's d and 0.7 for a metal's p."}, "notes": ["Our DFT code projects the states on free atoms' orbitals, made orthogonal by Löwdin's method, and our own script averages over energy, so counts and shares are approximate.", "A shell's centre is the mean energy of the middle 80% of its filled states, over all its element's atoms, and its marks are the means around their 10% and 90% points. Its count includes its share of the bonds, so a formally empty shell has one too.", "What a shell has below the lowest energy that is counted, as in the 2s bands of N, O and F, is left out, so its count can be short.", "Energies are from the valence-band top, and states are counted down to −12 eV, or −17 for Bi 6s. A shell may have gaps between its marks, so its centre is a mean and needn't be a level. Weight in a distant band can pull a mark far out, and the centre too.", "The shares of the highest filled and the lowest empty state are means over any states that are degenerate with them. Those within 0.3 eV can differ, since a flatter band nearby can outweigh that state.", "The rest of the states lies in shells that aren't named, such as most elements' outer s, or in no orbital, as between the atoms. Most metals' empty p shells aren't projected on, so their neighbours' counts and shares take in part of that weight.", "The empty d shell of Sr is projected on for the shares, and not for the counts.", "The d shell of Sr is wide enough to take in part of the neighbours' states, so its weight in the filled states can be too high.", "These states are calculated without spin–orbit coupling, which would split Bi 6p.", "The remaining notes are on the crystal's structure and ground state.", "Without spin–orbit coupling, a wide gap in r²SCAN+rVV10 of an oxide of Bi is typically within about 10% of the measured edge of absorption."], "values": {"filled_shells": {"Bi 6s": {"electrons_per_atom": 1.6, "centre_eV": -8.26, "lower_mark_eV": -9.6, "upper_mark_eV": -0.9}, "Bi 6p": {"electrons_per_atom": 1.5, "centre_eV": -3.15, "lower_mark_eV": -4.9, "upper_mark_eV": -1.0}, "O 2p": {"electrons_per_atom": 5.0, "centre_eV": -2.02, "lower_mark_eV": -4.7, "upper_mark_eV": -0.5}}, "shares_within_0.3_eV_of_the_valence_band_top_percent": {"O 2p": 76, "Bi 6s": 12, "Bi 6p": 9, "Sr 4d": 1, "the rest": 2}, "shares_within_0.3_eV_of_the_conduction_band_bottom_percent": {"Bi 6p": 56, "O 2p": 26, "Bi 6s": 1, "Sr 4d": 1, "the rest": 16}, "shares_of_the_highest_filled_state_percent": {"O 2p": 71, "Bi 6s": 17, "Bi 6p": 11, "the rest": 2}, "shares_of_the_lowest_empty_state_percent": {"Bi 6p": 55, "O 2p": 28, "the rest": 17}}, "structure": {"cell": {"a": 3.966, "c": 29.43}, "sites": [["Sr", "3a", 0, 0, 0], ["Bi", "6c", 0, 0, 0.2275], ["O", "6c", 0, 0, 0.1041], ["O", "6c", 0, 0, 0.2957]], "relaxed_in": "r²SCAN+rVV10", "starting_structure": "a calculated one from the Alexandria database"}, "ground_state": {"method": "r²SCAN+rVV10", "program": "our DFT code", "energy_above_hull_meV_per_atom": 72, "magnetic_order": "none"}, "notes_on_the_results": {"notes": ["The remaining notes are on the crystal's structure and ground state.", "The crystal lies 72 meV per atom above another structure of this formula, one from the Materials Project in space group C2/m."]}, "run_times": {"this_property": ["Our DFT code, r²SCAN+rVV10 single point with density of states, 2 runs (7 atoms, 8×8×8 k-mesh, 16×16×16 k-mesh for the density of states): 16 to 19 s each on 16 vCPUs (AMD EPYC).", "Of these, the runs added for the analysis of the shells (methods run: r²SCAN+rVV10) used 5.1 vCPU-minutes.", "Of these, the runs added for the analysis of the band edges (methods run: r²SCAN+rVV10) used 4.3 vCPU-minutes.", "A calculation may also rest on runs that weren't added for it."]}}